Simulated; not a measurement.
{"formula": "Lu", "space_group": "P6_3/mmc", "property": "sound speeds, the Debye temperature, and rough estimates of the thermal conductivity", "method": {"name": "Christoffel's equation for sound, starting from the crystal as relaxed in MS2", "program": "VASP 6.6.1", "run_in": "MS2", "by_quantity": ["Debye temperature, longitudinal speed of sound, transverse speed of sound: MS2, from the elastic constants"], "in_general": "The elastic constants, from strained cells in the ground state's own method, give the speeds and the Debye temperature. Cahill's model gives the conductivity of a glass, and Slack's formula a rough one for the crystal, with no scattering calculated and the anharmonicity guessed from Poisson's ratio. In our test on 51 measured crystals, with r²SCAN's elastic constants, Slack's was typically off by a factor of 2.6, either way. The ground state's own program gives the stresses. Our own scripts fit the elastic constants to them, and apply the published formulas."}, "values": {"longitudinal_sound_speed_of_a_polycrystal_in_km/s": 3.08, "shear_sound_speed_of_a_polycrystal_in_km/s": 1.83, "Debye_mean_of_the_sound_speeds_in_km/s": 2.03, "highest_sound_speed_in_any_direction_in_km/s": 3.15, "lowest_sound_speed_in_any_direction_in_km/s": 1.8, "acoustic_impedance_of_a_polycrystal_in_MRayl": 32.0, "Debye_temperature_from_the_elastic_constants_in_K": 199, "least_lattice_thermal_conductivity_at_300_K_by_Cahill's_model_in_W/(m_K)": 0.4, "lattice_thermal_conductivity_at_300_K_by_Slack's_formula_in_W/(m_K)": null}, "structure": {"cell": {"a": 3.468, "c": 5.382}, "sites": [["Lu", "2c", "1/3", "2/3", 0.25]], "relaxed_in": "MS2", "starting_structure": "a measured one from the Crystallography Open Database"}, "notes_on_the_results": {"notes": ["Sound, from the elastic constants by VASP's MS2: in a polycrystal 3.08 km/s lengthwise and 1.83 in shear, from a bulk modulus of 52.1 GPa, a shear modulus of 34.9 GPa and a density of 10.37 g/cm³. Its acoustic impedance is 32.0 MRayl.", "The three waves' speeds in km/s are 3.11, 1.80 and 1.80 along a; 3.15, 1.80 and 1.80 along c. Over all directions they range from 1.80 to 3.15.", "Debye temperature: 199 K, from a mean speed of 2.03 km/s, which is over the single crystal's directions and weights the slowest waves most.", "Cahill's model gives 0.40 W/(m K) at 300 K for the conductivity that its lattice would have as a glass, which is roughly the least that it could have.", "In MS2 it is a metal, whose electrons carry and scatter heat, so Slack's estimate is left out."]}, "run_times": {"this_calculation": ["The learned potential PET-OMat, finite-difference Hessian to precondition DFT's relaxation, 4 runs (2 atoms): 1 to 11 s each on 4 vCPUs (Intel Xeon), summing to 24 s.", "VASP, MS2 relaxation in a fixed cell for the elastic constants, 2 runs (2 atoms, 8,640 k-points, 1 step): 4.0 to 4.4 min each on 16 vCPUs (AMD EPYC).", "VASP, MS2 relaxation in a fixed cell for the elastic constants, 2 runs (2 atoms, 8,640 k-points): 17 min (3 steps) and 24 min (2 steps) on 32 vCPUs.", "Together these used 25 vCPU-hours."]}}